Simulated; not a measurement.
{"formula": "Ra2SmReO6", "space_group": "Fm-3m", "property": "band gap", "method": {"name": "HSE06, without phonons or spin–orbit coupling", "program": "our DFT code", "known_error": "In our one test on a magnet of a 4d or 5d metal HSE06's gap was about 2 eV wider than the measured one, and in 44 magnetic insulators of 3d metals it missed by 0.7 eV on average."}, "notes": ["Whether the gap is direct is judged in the zone of the magnetic cell, which is twice as large as the crystal's primitive cell and folds its bands.", "Real 4f levels can lie within the gap, and absorb light below it.", "HSE06 with spin–orbit coupling isn't set up here for magnets.", "Spin–orbit coupling, which is left out, may change this gap.", "The remaining notes are on the crystal's structure and ground state.", "Nearly all the compounds of Ra from which the hull is built are copies of like elements' compounds, so a missing competing phase is likelier than usual.", "Sm is calculated as trivalent, with its 4f electrons held in the core, so their moment and levels are left out. Its PAW file is pslibrary's, regenerated with an added f projector that was set by agreement with VASP.", "Without a U, r²SCAN can turn an insulating oxide or halide with moments into a metal.", "The ground state's values with spin–orbit coupling are our DFT code's without it, plus the changes that VASP finds in r²SCAN, since our DFT code can't add it with our PAW files that hold 4f electrons in the core.", "The magnetic orders were compared without spin–orbit coupling, which is strong on Re, and can change which is lowest.", "r²SCAN can give a metal moments that are too large, or that the real one lacks, and can choose the wrong order."], "caution": "Some of these results are doubtful; see the notes after them.", "structure": {"cell": {"a": 8.559}, "sites": [["Ra", "8c", 0.25, 0.25, 0.25], ["Sm", "4a", 0, 0, 0], ["Re", "4b", 0.5, 0.5, 0.5], ["O", "24e", 0.2696, 0, 0]], "relaxed_in": "r²SCAN", "starting_structure": "a calculated one, made by putting other elements into a structure from the Materials Project or the Crystallography Open Database, with its cell estimated from like compounds, by learned potentials and a fit to DFT's volumes"}, "values": {"band_gap_eV": 0.88, "gap_type": "indirect", "least_direct_gap_eV": 1.04, "band_gap_with_spin_orbit_eV": null}, "ground_state": {"method": "r²SCAN", "program": "our DFT code", "energy_above_hull_meV_per_atom": 0, "band_gap_eV": 0.0, "band_gap_with_spin_orbit_eV": 0.0, "magnetic_order_without_4f_moments": "antiferromagnetic"}, "notes_on_the_results": {"notes": ["HSE06 can hold up moments and open a false gap in a compound of a 4d or 5d metal that is really a metal, as many ruthenates and molybdates are.", "The structure was relaxed as a metal's, since r²SCAN leaves it no gap.", "The remaining notes are on the crystal's structure and ground state.", "The crystal's relaxation began in space group C2/m with 10 atoms in the primitive cell, and ended within 0.03 Å of the higher symmetry of space group Fm-3m.", "Spin–orbit coupling takes the ground state's density of states at the Fermi level from 0.43 to 0.34 per eV per atom."]}, "run_times": {"this_property": ["Our DFT code, HSE06 single point with band energies, 2 runs (20 atoms, 24 k-points, bands at 6 k-points, spin-polarised): 15 to 18 min each on 32 vCPUs (Intel Xeon).", "Our DFT code, PBEsol+U single point, 4 runs (20 atoms, 15 k-points, spin-polarised): 29 to 52 s each on 4 vCPUs (Intel Xeon), summing to 2.5 min.", "Our DFT code, PBEsol+U single point (20 atoms, 15 k-points, spin-polarised): 44 s on 16 vCPUs (Intel Xeon).", "Our DFT code, PBEsol+U search for the lowest filling of the orbitals (20 atoms, 15 k-points, spin-polarised, light settings): 6.7 min on 4 vCPUs (Intel Xeon).", "Together these used 18 vCPU-hours."]}}